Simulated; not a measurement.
{"formula": "CeAgAsO", "space_group": "P4/nmm", "property": "plasma frequency and Fermi velocity", "method": {"name": "r²SCAN", "program": "The DFT code and BoltzTraP2 26.3.1", "known_error": "In our tests on 28 metals, its plasma frequencies missed the measured ones by 13% in the median and were mostly too high, most of all in the magnets Fe and FeSn, at 1.7 and 2.6 times the measured."}, "notes": ["BoltzTraP2 interpolated the bands from 360 irreducible k-points. The sums over the Fermi surface are at 300 K, without spin–orbit coupling. The plasma frequency is Drude's, unscreened. All electrons are taken to have one mean free path λ, which isn't calculated. Correlations that make electrons heavier are left out.", "Where Ce's 4f states lie at the Fermi level, their correlation can make the real velocity and plasma frequency far lower.", "The remaining notes are on the crystal's structure and ground state.", "r²SCAN leaves the 4f electron of trivalent Ce at the Fermi level, which can make an insulator a metal. A partly filled 4f shell has several states in r²SCAN, and a calculation can end in one that is up to 0.1 eV per atom above the lowest.", "r²SCAN puts Cu's and Ag's filled d levels too high, so such a compound's gap is typically 0.6 to 1.1 eV too narrow, and can close."], "caution": "Some of these results are doubtful; see the notes after them.", "structure": {"origin_choice": 2, "cell": {"a": 3.991, "c": 8.946}, "sites": [["Ce", "2c", 0.25, 0.25, 0.3617], ["Ag", "2a", 0.75, 0.25, 0], ["As", "2c", 0.25, 0.25, 0.7955], ["O", "2b", 0.75, 0.25, 0.5]], "relaxed_in": "r²SCAN", "starting_structure": "a calculated one, made by putting other elements into a structure from the Materials Project or the Crystallography Open Database and relaxing it with the learned potential PET-OMat"}, "values": {"plasma_frequency_eV": 0.61, "rms_fermi_velocity_1e5_m_per_s": 1.33, "resistivity_times_mean_free_path_1e-16_ohm_m2": 265, "lowest_plasma_frequency_eV": 0.47, "highest_plasma_frequency_eV": 0.67, "resistivity_times_mean_free_path_along_best_axis_1e-16_ohm_m2": 236, "resistivity_times_mean_free_path_along_worst_axis_1e-16_ohm_m2": 353}, "ground_state": {"method": "r²SCAN", "program": "dft", "energy_above_hull_meV_per_atom": 0, "magnetic_order": "none"}, "notes_on_the_results": {"notes": ["The plasma frequency is 0.67 eV in the ab plane and 0.47 along c, with a root mean square of 0.61. On their own k-mesh, these sums have 0.14 states per eV and atom at the Fermi level.", "The resistivity times λ is 236 × 10⁻¹⁶ Ω m² in the ab plane and 353 along c, with a harmonic mean of 265.", "In this method it has few carriers, whose number rests on a slight overlap of the bands, so these figures are only rough."]}, "run_times": {"this_property": ["r²SCAN single point with band energies, 2 runs (8 atoms, 294 k-points): 13 s (bands at 65 k-points) and 14 s (bands at 147 k-points) on 4 vCPUs (AMD EPYC).", "r²SCAN single point with band energies, 3 runs (8 atoms, 294 k-points): from 6 s (bands at 360 k-points) to 14 s (bands at 320 k-points) on 16 vCPUs, summing to 29 s.", "BoltzTraP2, band interpolation and Boltzmann transport, 3 runs (8 atoms, 11 bands): from 3 s (65 irreducible k-points) to 4 s (360 irreducible k-points) on 4 vCPUs (AMD EPYC), summing to 11 s.", "Together these used 10 vCPU-minutes."]}}